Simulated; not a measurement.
{"formula": "Sc8MgC5", "space_group": "C2/m", "property": "relaxed structure and formation energy", "method": {"name": "r²SCAN", "program": "dft", "known_error": "On alloys and other crystals with few anions or none in our tests, it missed measured formation enthalpies by 0.05 eV per atom and volumes by 1.5% on average. Its competing phases and elements may have used any of our builds. Put on one zero, their energies agreed within 0.13 meV per atom in nine of ten, but about one magnetic run in fifty ended in another state."}, "notes": ["A learned potential took the relaxation's first steps, and DFT finished it. No distortion of lower symmetry was looked for, except any that an order of spins or orbitals brings, so the crystal may be unstable against one.", "The hull is built from a list of measured and predicted phases of these elements, in the same method. Most of those were relaxed by a learned potential and then loosely by DFT, which in a few left the potential's cell as it was.", "In our tests the cohesive energies of 22 transition metals missed by 0.4 eV per atom on average, and a compound carries its elements' errors in proportion.", "The states at the Fermi level are averaged over about 0.1 eV.", "A label such as Sc1 counts that element's sites, in the structure's order.", "The formation energy is relative to hcp Sc (ferromagnetic in r²SCAN, unlike the real metal; the moments lower that metal by about 40 meV per Sc atom), hcp Mg and graphite.", "Our list of phases has no other structure of this formula, so none was compared."], "structure": {"cell": {"a": 17.101, "b": 3.35, "c": 8.46, "beta": 103.5}, "sites": [["Sc", "4i", 0.0771, 0, 0.6406], ["Sc", "4i", 0.2668, 0, 0.351], ["Sc", "4i", 0.3257, 0, 0.0188], ["Sc", "4i", 0.4096, 0, 0.6611], ["Mg", "2a", 0, 0, 0], ["C", "2d", 0, 0.5, 0.5], ["C", "4i", 0.1614, 0, 0.4689], ["C", "4i", 0.2056, 0, 0.8329]], "relaxed_in": "r²SCAN", "before_relaxation": {"source": "a calculated one from the Alexandria database", "space_group": "C2/m", "cell": {"a": 17.174, "b": 3.354, "c": 8.467, "beta": 103.56}, "sites": [["Sc", "4i", 0.0774, 0, 0.6415], ["Sc", "4i", 0.2668, 0, 0.3506], ["Sc", "4i", 0.3256, 0, 0.0181], ["Sc", "4i", 0.4095, 0, 0.6598], ["Mg", "2a", 0, 0, 0], ["C", "2d", 0, 0.5, 0.5], ["C", "4i", 0.1617, 0, 0.4695], ["C", "4i", 0.2053, 0, 0.8332]]}}, "values": {"formation_energy_eV_per_atom": -0.548, "energy_above_hull_meV_per_atom": 26, "cohesive_energy_eV_per_atom": 5.69, "band_gap_eV": 0.0, "states_at_fermi_level_per_eV_per_atom": 0.39, "unenhanced_sommerfeld_coefficient_mJ_per_K2_per_mol_of_atoms": 0.93, "density_g_per_cm3": 3.13, "volume_Å3_per_atom": 16.83, "magnetic_order": "none", "dimensions_of_bonding": 3, "is_polar": false, "nearest_neighbours_Å": {"Sc–C": 2.21, "Mg–Mg": 3.35}, "neighbours": {"Sc1": "4 C (1 at 2.27, 2 at 2.29 and 1 at 2.41 Å), 11 Sc at 3.11 to 3.41 Å and 1 Mg at 3.59 Å", "Sc2": "5 C (1 at 2.25, 2 at 2.40 and 2 at 2.41 Å) and 12 Sc at 3.14 to 3.58 Å", "Sc3 and Sc4": "3 C at 2.21 to 2.29 Å, 10 Sc at 3.04 to 3.64 Å and 2 Mg at 3.37 to 3.45 Å", "Mg": "2 Mg at 3.35 Å and 10 Sc (4 at 3.37, 4 at 3.45 and 2 at 3.59 Å)", "C1 and C2": "6 Sc at 2.21 to 2.40 Å", "C3": "6 Sc (2 at 2.23, 1 at 2.28 and 3 at 2.41 Å)"}, "lowest_mixture_of_other_formulas": [{"formula": "Sc4C3", "space_group": "I-43d", "share_of_atoms": 0.5, "formation_energy_eV_per_atom": -0.641, "structure_is_from": "the Materials Project"}, {"formula": "Sc2MgC", "space_group": "R-3m", "share_of_atoms": 0.286, "formation_energy_eV_per_atom": -0.452, "structure_is_from": "Alexandria"}, {"formula": "Sc2C", "space_group": "R-3m", "share_of_atoms": 0.214, "formation_energy_eV_per_atom": -0.579, "structure_is_by_analogy": true}], "energy_above_that_mixture_meV_per_atom": 26}, "notes_on_the_results": {"notes": ["Through its 4 C, Sc1 shares edges with 5 Sc, and corners with 10 Sc (Sc–C–Sc 94 to 180°). Through its 5 C, Sc2 shares edges with 8 Sc, and corners with 9 Sc (Sc–C–Sc 100 to 174°). Through their 3 C, Sc3 and Sc4 each share edges with 3 Sc, and corners with 9 Sc (Sc–C–Sc 94 to 180°). That count leaves out Mg.", "The relaxed crystal is itself among the listed phases, one from Alexandria.", "No lower state came from starting with parallel spins. The relaxation ended with a net 0.13 μB in its cell of 14 atoms, which counts as only a trace, so the final run had no spin."]}, "run_times": {"relaxation_and_ground_state": ["The learned potential PET-MAD, first guess at the structure, which DFT may not use (14 atoms): 14 s on 4 vCPUs (AMD EPYC).", "r²SCAN single point, 2 runs (14 atoms): 16 s (150 k-points, light settings) and 24 s (60 k-points, spin-polarised) on 4 vCPUs (AMD EPYC).", "r²SCAN single point, 3 runs (14 atoms): from 12 s to 17 s (both of those: 150 k-points, spin-polarised, light settings) on 16 vCPUs (AMD EPYC), summing to 44 s.", "r²SCAN relaxation, 2 runs (14 atoms, 192 k-points, spin-polarised, 5 steps): 27 s to 2.2 min each on 16 vCPUs.", "r²SCAN single point with band energies (14 atoms, 192 k-points, bands at 320 k-points): 18 s on 16 vCPUs (AMD EPYC).", "Together these used 62 vCPU-minutes."]}}